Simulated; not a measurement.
{"material": "amorphous La₀.₆Ta₀.₄O₁.₉ on monolayer MoS₂", "family": "amorphous insulators on monolayer channels", "design": {"channel": "MoS2", "host": "La", "guest": "Ta", "share": 0.4, "nitrogen": 0}, "what": "one periodic stack of amorphous La₀.₆Ta₀.₄O₁.₉ and monolayer MoS₂, with two interfaces", "formula": "La22Mo12Ta14H8O72S24", "method": "A stack is periodic, with one perfect trigonal prismatic sheet of 12 formula units between the two faces of a film of the insulator. The film was melted and quenched alone by the learned potential PET-MAD, with every mass set to 25 u, and four hydrogens on each face, which extra anions balance (two H₂O in an oxide). Restraints kept it within 21 Å, the anions apart, and each hydrogen on an anion near its face. That potential, with D3's dispersion, laid the sheet on the film and set the stack's height. Then r²SCAN+rVV10 relaxed its atoms for up to about eight steps at Γ, and r²SCAN at one other k-point lined up the sheet and the film's middle by the potentials at their atoms. The insulator's edges are medians over 6 cells of the glass alone, which PET-MAD quenched and r²SCAN relaxed. They are from PBE0 with 1/ε∞ of exact exchange, in one snapshot of PET-MAD's zero-point and 300 K vibrations. The sheet is cut from the 2H crystal, as r²SCAN+rVV10 relaxes that. Its edges are the free sheet's in HSE06, each moved as spin–orbit coupling moves r²SCAN's. The code is our DFT code, but for the crystal, the spin–orbit shifts and the glass's ε∞, which are VASP's.", "check_against_measurements": {"summary": "This method failed its check, against 20 barriers for holes by photoemission on MoS₂ and WS₂ of one or more layers. A change of insulator was 1.31 eV off (root mean square), where 0.5 was allowed and predicting no change gives 1.28. The values were 1.0 eV off, and the worst, one each of TiO₂ and ZnO, 2.5 eV. Three changes of channel on silica were 0.95 eV off, against 0.57. Six conduction edges by internal photoemission were from 0.4 eV too low to 1.4 eV too high. These figures are from before hydrogen was tethered to the anions in the melt. The channel's gap, which the barrier for electrons subtracts, is unchecked, as are the density, the permittivity and the bonds.", "properties": {}}, "caveats": ["The barriers rest on the dipoles of the film's faces, which the potential and the assumed amount of hydrogen set, and the standard errors leave that out. The potential feels no long-range field, and nothing keeps a film unpolarised. So a stack's barriers are for the film's middle, between faces whose own can differ by 2 eV. An insulator that is grown on a sheet may meet it quite differently, and its screening of the sheet's gap isn't included.", "A stack has a gap if r²SCAN gives it over 0.3 eV at its one k-point. The others are averaged in, and the mean is unsound if they are the majority.", "By our own rule, a cell is partly crystallised if its cations' strongest Bragg peak is over half a perfect crystal's. Glassy ones have 0.15 to 0.4 of it, and some lie between.", "The hybrid's gaps of these glasses can miss those of real films by about 2 eV either way. Silica's is 9.9 eV against a measured 8.9 (Afanas'ev and Stesmans, 2000).", "The quick quench leaves defects in some films, such as molecules of water, or silicon with under four anions."], "this_stack": {"electron_barrier_ev": 3.705, "hole_barrier_ev": 0.08, "r2scan_gap_at_one_k_point_ev": 1.22}, "mean_of_all_stacks": {"electron_barrier_ev": 3.2, "hole_barrier_ev": 0.585, "percent_with_a_gap": 100.0}, "partly_crystallised": false, "strongest_bragg_peak_of_the_cations": 0.347, "closest_pair_across_without_hydrogen": {"atoms": "S–O", "angstrom": 2.9}, "hydrogens_on_no_anion": 0, "oxygens_with_two_or_more_hydrogens": 0, "quench_ps": 14.4, "structure_from_learned_potential": {"lattice_angstrom": [[11.0, 0.0, 0.0], [-5.5, 9.526, 0.0], [0.0, 0.0, 25.228]], "sites_fractional": [["Mo", 0.1558, 0.6508, 0.0675], ["S", 0.822, 0.3189, 0.0067], ["S", 0.8219, 0.3182, 0.1302], ["Mo", 0.3224, 0.9856, 0.0677], ["S", 0.9884, 0.6523, 0.007], ["S", 0.9903, 0.6525, 0.1298], ["Mo", 0.1544, 0.1519, 0.0679], ["S", 0.8228, 0.8195, 0.0072], ["S", 0.8221, 0.8189, 0.1305], ["Mo", 0.32, 0.4832, 0.0672], ["S", 0.9875, 0.1515, 0.0067], ["S", 0.9891, 0.1528, 0.1303], ["Mo", 0.49, 0.8205, 0.0671], ["S", 0.1533, 0.4834, 0.0057], ["S", 0.1554, 0.4852, 0.1294], ["Mo", 0.4865, 0.3165, 0.0683], ["S", 0.1543, 0.9849, 0.0064], ["S", 0.1559, 0.9866, 0.1294], ["Mo", 0.6564, 0.6525, 0.0683], ["S", 0.3214, 0.317, 0.0061], ["S", 0.3209, 0.3185, 0.1288], ["Mo", 0.8226, 0.9861, 0.0688], ["S", 0.4898, 0.6523, 0.0063], ["S", 0.487, 0.6519, 0.1284], ["Mo", 0.6557, 0.1536, 0.0682], ["S", 0.3224, 0.8188, 0.0057], ["S", 0.3237, 0.8178, 0.1283], ["Mo", 0.8219, 0.4841, 0.0687], ["S", 0.4892, 0.1523, 0.0063], ["S", 0.4885, 0.1516, 0.13], ["Mo", 0.989, 0.8192, 0.0686], ["S", 0.6532, 0.4832, 0.0077], ["S", 0.6534, 0.4847, 0.1293], ["Mo", 0.9879, 0.318, 0.0683], ["S", 0.6573, 0.988, 0.0064], ["S", 0.6548, 0.9867, 0.1292], ["O", 0.2722, 0.7961, 0.4458], ["O", 0.7917, 0.7482, 0.6971], ["Ta", 0.5069, 0.3323, 0.4497], ["O", 0.3611, 0.2021, 0.4065], ["La", 0.5757, 0.5989, 0.2492], ["O", 0.9619, 0.1813, 0.4822], ["O", 0.7499, 0.0419, 0.7962], ["Ta", 0.8714, 0.0055, 0.8419], ["La", 0.8405, 0.6905, 0.3889], ["La", 0.0648, 0.682, 0.2726], ["O", 0.3668, 0.1408, 0.7307], ["O", 0.2269, 0.7585, 0.3352], ["O", 0.5186, 0.1249, 0.3115], ["O", 0.3464, 0.859, 0.7654], ["O", 0.4842, 0.4747, 0.4727], ["La", 0.1835, 0.9594, 0.7813], ["O", 0.6694, 0.9736, 0.4955], ["O", 0.3236, 0.997, 0.5085], ["O", 0.1934, 0.3743, 0.3876], ["O", 0.8532, 0.0395, 0.3924], ["La", 0.8248, 0.0896, 0.5689], ["O", 0.6405, 0.8306, 0.2411], ["O", 0.7306, 0.4837, 0.2538], ["Ta", 0.1471, 0.375, 0.5223], ["O", 0.044, 0.3187, 0.5845], ["O", 0.4254, 0.1858, 0.6266], ["La", 0.126, 0.3687, 0.6813], ["La", 0.53, 0.9671, 0.2531], ["O", 0.4423, 0.8633, 0.5474], ["Ta", 0.9262, 0.9309, 0.6753], ["O", 0.5718, 0.4403, 0.6855], ["O", 0.7877, 0.2775, 0.6807], ["O", 0.0665, 0.729, 0.5419], ["O", 0.2817, 0.8457, 0.6597], ["O", 0.0373, 0.9342, 0.5112], ["Ta", 0.3856, 0.2824, 0.6857], ["O", 0.0927, 0.1765, 0.3122], ["O", 0.7653, 0.8363, 0.5711], ["La", 0.7448, 0.3157, 0.3223], ["O", 0.0209, 0.5292, 0.87], ["O", 0.3085, 0.5361, 0.5453], ["O", 0.0505, 0.561, 0.6666], ["La", 0.2417, 0.6959, 0.5857], ["O", 0.5917, 0.108, 0.755], ["La", 0.5428, 0.6178, 0.732], ["O", 0.9235, 0.562, 0.3408], ["O", 0.0693, 0.471, 0.4878], ["La", 0.2376, 0.108, 0.5676], ["O", 0.0173, 0.1737, 0.865], ["Ta", 0.8904, 0.7723, 0.5542], ["O", 0.0628, 0.0269, 0.7239], ["La", 0.5009, 0.0484, 0.6624], ["O", 0.9744, 0.8449, 0.3042], ["O", 0.6203, 0.1072, 0.5829], ["O", 0.3307, 0.3737, 0.2519], ["O", 0.233, 0.2532, 0.6394], ["La", 0.8287, 0.5395, 0.6794], ["O", 0.3944, 0.6556, 0.4225], ["O", 0.8611, 0.2988, 0.3996], ["Ta", 0.5391, 0.9097, 0.7733], ["O", 0.7653, 0.2325, 0.5047], ["O", 0.5473, 0.8803, 0.3422], ["Ta", 0.5351, 0.0516, 0.5139], ["O", 0.0554, 0.73, 0.7437], ["O", 0.3027, 0.615, 0.6694], ["La", 0.8469, 0.4692, 0.504], ["O", 0.3279, 0.3899, 0.7302], ["O", 0.7506, 0.9009, 0.8942], ["Ta", 0.1394, 0.8331, 0.4737], ["La", 0.1343, 0.5715, 0.3958], ["O", 0.7827, 0.6192, 0.9029], ["La", 0.107, 0.1358, 0.4187], ["O", 0.8316, 0.5989, 0.5931], ["O", 0.8657, 0.0553, 0.659], ["La", 0.593, 0.6548, 0.8812], ["O", 0.568, 0.8597, 0.7091], ["O", 0.8118, 0.4085, 0.7757], ["O", 0.1165, 0.9222, 0.4117], ["O", 0.6598, 0.6002, 0.8037], ["La", 0.8919, 0.6322, 0.8232], ["O", 0.762, 0.1357, 0.2751], ["O", 0.532, 0.247, 0.5102], ["Ta", 0.2063, 0.3743, 0.3133], ["La", 0.1295, 0.4119, 0.8355], ["O", 0.5782, 0.0839, 0.4345], ["La", 0.8361, 0.9858, 0.2978], ["O", 0.2737, 0.8926, 0.2397], ["O", 0.6826, 0.4256, 0.4159], ["O", 0.1279, 0.8224, 0.8602], ["O", 0.4014, 0.5596, 0.3196], ["O", 0.5217, 0.7572, 0.8119], ["O", 0.0228, 0.913, 0.6171], ["O", 0.9953, 0.6515, 0.4442], ["O", 0.1013, 0.4549, 0.2961], ["O", 0.3437, 0.4786, 0.8832], ["La", 0.3743, 0.9797, 0.3754], ["O", 0.2194, 0.2542, 0.5037], ["Ta", 0.5257, 0.7125, 0.3685], ["O", 0.1935, 0.559, 0.7639], ["Ta", 0.7944, 0.2438, 0.751], ["O", 0.9393, 0.8938, 0.8162], ["Ta", 0.2019, 0.6898, 0.7134], ["La", 0.5494, 0.7071, 0.5011], ["O", 0.9794, 0.2764, 0.7598], ["O", 0.7921, 0.6675, 0.4954], ["O", 0.6643, 0.7523, 0.4216], ["Ta", 0.7919, 0.1363, 0.4395], ["O", 0.6797, 0.6971, 0.326], ["H", 0.2596, 0.9367, 0.2091], ["H", 0.2932, 0.2899, 0.2308], ["H", 0.066, 0.925, 0.3108], ["H", 0.7143, 0.4382, 0.2197], ["H", 0.1155, 0.8593, 0.8932], ["H", 0.8266, 0.6146, 0.9353], ["H", 0.087, 0.6214, 0.884], ["H", 0.3224, 0.4144, 0.9125]]}, "structure_after_r2scan": {"lattice_angstrom": [[11.0, 0.0, 0.0], [-5.5, 9.526, 0.0], [0.0, 0.0, 25.228]], "sites_fractional": [["Mo", 0.1188, 0.6084, 0.0663], ["S", 0.7846, 0.2769, 0.0046], ["S", 0.784, 0.2758, 0.1288], ["Mo", 0.2836, 0.9413, 0.0663], ["S", 0.9517, 0.6093, 0.0058], ["S", 0.9522, 0.6088, 0.1291], ["Mo", 0.1158, 0.1083, 0.0661], ["S", 0.7838, 0.7773, 0.0061], ["S", 0.7843, 0.776, 0.1301], ["Mo", 0.2835, 0.4417, 0.0663], ["S", 0.9481, 0.1077, 0.0048], ["S", 0.9514, 0.11, 0.1293], ["Mo", 0.4512, 0.7772, 0.0668], ["S", 0.1171, 0.4412, 0.0042], ["S", 0.1181, 0.442, 0.1287], ["Mo", 0.4492, 0.2749, 0.0662], ["S", 0.1157, 0.9408, 0.0045], ["S", 0.1177, 0.9431, 0.1283], ["Mo", 0.618, 0.6098, 0.0676], ["S", 0.2826, 0.2749, 0.0041], ["S", 0.2824, 0.2743, 0.1277], ["Mo", 0.7836, 0.9429, 0.068], ["S", 0.4524, 0.6107, 0.0053], ["S", 0.4491, 0.6091, 0.1287], ["Mo", 0.6176, 0.11, 0.0662], ["S", 0.2848, 0.7755, 0.0041], ["S", 0.284, 0.7751, 0.1281], ["Mo", 0.7839, 0.4423, 0.0671], ["S", 0.4501, 0.1086, 0.0042], ["S", 0.4501, 0.1088, 0.1281], ["Mo", 0.9501, 0.7755, 0.0673], ["S", 0.6167, 0.4427, 0.0052], ["S", 0.615, 0.4403, 0.1285], ["Mo", 0.9505, 0.2757, 0.0668], ["S", 0.6187, 0.9433, 0.0049], ["S", 0.6167, 0.9444, 0.129], ["O", 0.2804, 0.8165, 0.4399], ["O", 0.8108, 0.7675, 0.6988], ["Ta", 0.5111, 0.3369, 0.4535], ["O", 0.3667, 0.215, 0.4073], ["La", 0.5786, 0.5988, 0.2497], ["O", 0.9696, 0.2006, 0.4847], ["O", 0.7749, 0.0595, 0.7974], ["Ta", 0.8944, 0.027, 0.8447], ["La", 0.8475, 0.6963, 0.3894], ["La", 0.0777, 0.6992, 0.2725], ["O", 0.389, 0.1693, 0.7326], ["O", 0.2499, 0.779, 0.3288], ["O", 0.5314, 0.138, 0.3103], ["O", 0.3703, 0.8879, 0.7608], ["O", 0.4912, 0.4781, 0.4796], ["La", 0.2078, 0.9824, 0.7829], ["O", 0.689, 0.9872, 0.4954], ["O", 0.3213, 0.9771, 0.5182], ["O", 0.1953, 0.3805, 0.3865], ["O", 0.8612, 0.0585, 0.3937], ["La", 0.8293, 0.1011, 0.5726], ["O", 0.6359, 0.8258, 0.2358], ["O", 0.7329, 0.4839, 0.2515], ["Ta", 0.1554, 0.387, 0.5255], ["O", 0.046, 0.3301, 0.5865], ["O", 0.4497, 0.2155, 0.6295], ["La", 0.143, 0.3936, 0.6793], ["La", 0.5293, 0.967, 0.2567], ["O", 0.451, 0.8442, 0.5309], ["Ta", 0.9486, 0.9497, 0.6769], ["O", 0.5869, 0.4689, 0.6858], ["O", 0.789, 0.2856, 0.6824], ["O", 0.0667, 0.728, 0.5397], ["O", 0.2988, 0.8696, 0.6567], ["O", 0.0561, 0.9488, 0.512], ["Ta", 0.4021, 0.3084, 0.6869], ["O", 0.0941, 0.1806, 0.3102], ["O", 0.7782, 0.8503, 0.572], ["La", 0.7645, 0.3231, 0.3212], ["O", 0.0409, 0.5492, 0.8716], ["O", 0.3159, 0.5426, 0.5515], ["O", 0.0658, 0.5807, 0.6664], ["La", 0.2601, 0.7198, 0.5817], ["O", 0.6125, 0.1349, 0.7666], ["La", 0.5582, 0.6448, 0.7306], ["O", 0.9342, 0.5734, 0.3378], ["O", 0.0882, 0.4906, 0.4889], ["La", 0.2622, 0.1265, 0.5686], ["O", 0.0387, 0.1973, 0.8673], ["Ta", 0.9042, 0.7875, 0.5549], ["O", 0.0864, 0.0455, 0.7255], ["La", 0.5127, 0.0749, 0.6709], ["O", 0.9852, 0.8582, 0.3025], ["O", 0.6023, 0.077, 0.5856], ["O", 0.3325, 0.3765, 0.2497], ["O", 0.2494, 0.2733, 0.6401], ["La", 0.842, 0.5595, 0.679], ["O", 0.3999, 0.6627, 0.4217], ["O", 0.8655, 0.3185, 0.4047], ["Ta", 0.5609, 0.9342, 0.7768], ["O", 0.76, 0.2388, 0.51], ["O", 0.5647, 0.8885, 0.3411], ["Ta", 0.5369, 0.0446, 0.5137], ["O", 0.0759, 0.7551, 0.7439], ["O", 0.3229, 0.6411, 0.6684], ["La", 0.863, 0.4837, 0.5037], ["O", 0.3435, 0.4162, 0.7315], ["O", 0.7754, 0.9222, 0.898], ["Ta", 0.1442, 0.8417, 0.4736], ["La", 0.151, 0.5862, 0.396], ["O", 0.7892, 0.6193, 0.9046], ["La", 0.1107, 0.1457, 0.4227], ["O", 0.8381, 0.6118, 0.5929], ["O", 0.8894, 0.0748, 0.661], ["La", 0.6121, 0.6724, 0.88], ["O", 0.5946, 0.8884, 0.7124], ["O", 0.8335, 0.4367, 0.7739], ["O", 0.1188, 0.9327, 0.4116], ["O", 0.6801, 0.6273, 0.8043], ["La", 0.9119, 0.655, 0.8224], ["O", 0.7678, 0.1376, 0.2722], ["O", 0.5116, 0.2302, 0.5119], ["Ta", 0.2083, 0.3783, 0.3125], ["La", 0.1526, 0.4372, 0.8323], ["O", 0.5828, 0.0905, 0.4355], ["La", 0.8376, 0.9881, 0.3018], ["O", 0.2852, 0.9084, 0.2276], ["O", 0.6895, 0.4357, 0.4215], ["O", 0.1496, 0.8375, 0.8628], ["O", 0.4067, 0.5614, 0.3196], ["O", 0.5329, 0.7779, 0.8155], ["O", 0.0391, 0.9271, 0.6174], ["O", 0.0067, 0.6611, 0.4417], ["O", 0.1061, 0.4622, 0.2947], ["O", 0.3636, 0.4884, 0.8826], ["La", 0.3796, 0.0005, 0.3757], ["O", 0.2248, 0.2636, 0.5061], ["Ta", 0.5319, 0.717, 0.3682], ["O", 0.2164, 0.59, 0.7636], ["Ta", 0.8115, 0.2667, 0.753], ["O", 0.9642, 0.9155, 0.82], ["Ta", 0.2202, 0.7148, 0.7109], ["La", 0.5656, 0.7161, 0.5025], ["O", 0.9979, 0.3013, 0.7594], ["O", 0.8101, 0.6888, 0.4941], ["O", 0.6713, 0.7556, 0.4199], ["Ta", 0.8002, 0.1514, 0.4429], ["O", 0.6875, 0.7055, 0.3239], ["H", 0.2708, 0.982, 0.214], ["H", 0.2959, 0.2867, 0.2327], ["H", 0.0711, 0.9437, 0.3114], ["H", 0.7038, 0.4262, 0.22], ["H", 0.1262, 0.8738, 0.8936], ["H", 0.8364, 0.5943, 0.9309], ["H", 0.1089, 0.6453, 0.8819], ["H", 0.3366, 0.4069, 0.9046]]}, "definitions": "The barrier for holes is the channel's valence edge less the insulator's, and that for electrons is the insulator's conduction edge less the channel's. By our own rule, the glass's valence edge passes over one filled level for every 20 anions, which in oxides usually puts it 0.2 to 0.7 eV under the highest, and with nitrogen can put it further. Its conduction edge passes over up to as many empty levels that are spread over fewer than ten atoms.", "run_times": ["r²SCAN and HSE06 on the channel in our DFT code, 2 runs (3 to 12 atoms): 8 to 30 s each on 16 vCPUs (AMD EPYC, Intel Xeon).", "melt, quench and vibrations of the glass with PET-MAD, 6 runs (93 atoms): 707 to 1,874 s each on 4 vCPUs (AMD EPYC, Intel Xeon).", "r²SCAN relaxation of the glass in our DFT code, 6 runs (93 atoms): 169 to 746 s each on 16 vCPUs (AMD EPYC, Intel Xeon).", "levels of the glass in our DFT code, once with HSE06 and twice with dielectric-dependent PBE0, 6 runs (93 atoms): 213 to 417 s each on 16 vCPUs (AMD EPYC, Intel Xeon).", "melt and quench of the film with PET-MAD, 16 runs (116 atoms): 1,809 to 2,712 s each on 4 vCPUs (AMD EPYC).", "relaxation of the sheet on the film with PET-MAD and D3, 16 runs (152 atoms): 348 to 884 s each on 4 vCPUs (AMD EPYC).", "r²SCAN+rVV10 relaxation of the stack in our DFT code, 16 runs (152 atoms): 69 to 183 s each on 16 vCPUs (AMD EPYC, Intel Xeon)."]}